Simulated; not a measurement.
{"formula": "CaPd2Cu3", "space_group": "P6/mmm", "property": "optical response and colour of a metal", "method": {"name": "r²SCAN", "program": "dft", "known_error": "In our tests on 21 metals, its reflectance near 633 nm missed the measured one by 4 percentage points in the median, but by 19 to 28 in copper, TiN and AuAl₂, and in an earlier test by 38 in VN."}, "notes": ["The spectrum is that of independent particles, without local fields or spin–orbit coupling. The free electrons' damping isn't calculated, but taken as 0.1 eV. The transitions between bands are smeared by 0.1 eV, and their lifetimes, which would smooth peaks and dips, are left out.", "A reflectance is a flat surface's at normal incidence, and the colour is that of its mirror reflection in daylight. They and ε are means over polarisations. The film is free-standing and has that mean ε, and the sunlight is AM1.5G. The sphere is far smaller than the wavelength, and a value for a range is a mean over photon energy.", "r²SCAN puts the filled d bands of Cu too high, so any transitions from them begin too low, in a true metal by some tenths of an eV.", "The lowest plasmon is taken as the first energy at which ε₁ rises through zero with an ε₂ under 2, or under 5 if that zero is sharp. The strongest peak of energy loss can lie far higher."], "structure": {"cell": {"a": 5.096, "c": 4.241}, "sites": [["Ca", "1a", 0, 0, 0], ["Pd", "2c", "1/3", "2/3", 0], ["Cu", "3g", 0.5, 0, 0.5]], "relaxed_in": "r²SCAN", "starting_structure": "a calculated one from the Alexandria database"}, "values": {"unscreened_plasma_energy_of_free_electrons_eV": 5.31, "polarisation_of_plasmon_and_onset": "none, as they are those of the mean ε", "lowest_plasmon_eV": 7.59, "interband_onset_eV": null, "reflectance_percent": {"450 nm": 47, "550 nm": 53, "633 nm": 59, "650 nm": 59}, "permittivity_at_633_nm": {"ε1": -6.6, "ε2": 13}, "interband_ε2": {"0.5 eV": 43, "0.75 eV": 35, "1 eV": 30, "1.25 eV": 25, "1.5 eV": 18, "2 eV": 12, "3 eV": 9.7, "5 eV": 5.0}, "plasmonic_quality_−ε1/ε2_at_633_nm": 0.52, "colour_CIELAB": {"L*": 78, "a*": 2, "b*": 7, "C*": 7}, "sunlight_absorbed_by_an_opaque_piece_percent": 38, "daylight_through_a_10_nm_film_percent": 36, "width_of_hyperbolic_range_eV": 0.0, "absorption_of_a_small_sphere_in_water_um2_per_um3": {"400 to 700 nm": 22, "700 to 1350 nm": 6.6}, "mean_interband_ε2_from_800_to_2500_nm": 31}, "ground_state": {"method": "r²SCAN", "program": "dft", "energy_above_hull_meV_per_atom": 9, "magnetic_order": "none"}, "notes_on_the_results": {"notes": ["The free electrons' plasma energy is 5.31 eV (5.3 across c and 5.4 along c). With the transitions between bands, the lowest plasmon lies at 7.59 eV, where the mean ε₁ rises through zero and ε₂, with the free electrons' part, is 1.7. By axis, the lowest plasmons are: none under 8 eV (a zero at 2.68 eV is too damped) across c and 7.25 eV along c.", "Up to 8 eV, the mean ε₂ of the transitions between bands has a local peak of 52 at 0.6 eV. It is already over 1 at 0.3 eV, the lowest energy that is looked at, so no onset is given. A clear window, in which it stays under 1 just above the plasmon, is looked for only where the plasmon lies under 5 eV.", "At 633 nm, by axis, ε is −3.0 + 13i across c and −14 + 13i along c. Depending on the polarisation, it reflects 52% across c and 73% along c, a contrast of 21 points.", "The absorption of a small sphere of it in water has no strong, clear peak between 0.5 and 5 eV, but rises to 103 μm² per μm³ by 5 eV. The sphere's plasmon needs ε₁ near −3.5 and a small ε₂.", "From 7.25 eV to 7.75 eV, ε₁ is negative for one polarisation and positive for another, and that is the widest of several such stretches. But to count as hyperbolic it has to be larger in size than ε₂ in both, and no such range is 0.05 eV wide. Within that stretch it comes nearest at 7.44 eV, where ε is −0.47 + 2.2i across c and 0.25 + 1.2i along c."]}, "run_times": {"this_property": ["r²SCAN single point with independent-particle optics (6 atoms, 810 k-points, 45 empty bands, k·p interpolation between the k-points): 8.7 min on 4 vCPUs (AMD EPYC)."]}}